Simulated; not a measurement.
{"formula": "La3Ni2B2N3", "space_group": "I4/mmm", "property": "vacancy", "of": {"defect": "La vacancy", "site": ["La", "4e", 0, 0, 0.3691], "charge": 0}, "method": {"name": "r²SCAN supercell, relaxed in a fixed cell", "program": "dft", "known_error": "In 25 pure metals the vacancy's energy was 0.3 eV from the measured one on average and up to 1.1 eV off; no alloy or metallic compound was checked, and of magnetic compounds only two oxides, whose O vacancies were 0.3 and 0.9 eV too high."}, "notes": ["It is in a supercell of 90 atoms that repeats every 11.3 Å.", "In the compound the chemical potential of La is at most its element's, and wherever it is lower, the vacancy costs less by as much.", "An element's sites are numbered in the order in which the structure lists them."], "values": {"formation_energy_with_its_atom_put_in_its_element_eV": 3.85, "the_same_with_no_atom_moved_eV": 4.83, "element_as": "double hcp La (space group P6_3/mmc)", "change_of_net_moment_muB": 0.0}, "structure": {"cell": {"a": 3.761, "c": 19.882}, "sites": [["La", "2a", 0, 0, 0], ["La", "4e", 0, 0, 0.3691], ["Ni", "4d", 0, 0.5, 0.25], ["B", "4e", 0, 0, 0.2006], ["N", "2b", 0, 0, 0.5], ["N", "4e", 0, 0, 0.1279]], "relaxed_in": "r²SCAN", "starting_structure": "a measured one from the Crystallography Open Database"}, "ground_state": {"method": "r²SCAN", "program": "dft", "energy_above_hull_meV_per_atom": 14, "magnetic_order": "none"}, "notes_on_the_results": {"notes": ["Of the sites that DFT relaxed, the cheapest is La2.", "Relaxing moves the nearest atoms: 5 N by 0.11 to 0.32 Å outwards; 4 B by 0.02 Å outwards; 4 Ni by 0.05 Å inwards.", "A learned potential (PET-OMat) gave DFT its first guesses, and found no other low minimum by pushing the atoms around this vacancy. From the undistorted crystal, DFT reached the same energy. Also relaxed: La1, 0.74 eV higher (its largest move is N's 0.26 Å). That comparison is only on the relaxation's coarser k-points."]}, "run_times": {"this_property": ["The learned potential PET-OMat, relaxations of a supercell with a vacancy (89 atoms, 2 defect positions): 1.8 min on 16 vCPUs (AMD EPYC).", "r²SCAN relaxation in a fixed cell, 4 runs (16 k-points): from 24 s (90 atoms, 4 steps) to 80 s (89 atoms, 6 steps) on 16 vCPUs, summing to 3.9 min.", "r²SCAN single point, 9 runs (89 atoms): from 33 s (16 k-points) to 2.7 min (16 k-points, spin-polarised) on 16 vCPUs, summing to 13 min.", "r²SCAN single point, 2 runs (10 atoms): 10 s (144 k-points) and 30 s (1,125 k-points) on 4 vCPUs (Intel Xeon).", "Together these used 4.9 vCPU-hours.", "Its runs, timed or not, include those on the perfect crystal, but not any shared ones behind its element's energy."]}}